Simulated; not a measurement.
{"formula": "Na2CaCeBr8", "space_group": "P2/m", "property": "orbital make-up of the electronic states", "method": {"name": "r²SCAN+rVV10, with Löwdin's projections of the states", "program": "our DFT code", "known_error": "In our tests on 61 crystals, our DFT code and VASP agreed within 0.05 eV on a centre and 1 point on a share nine times in ten, but another choice of orbitals often changes a share by 10 to 60% of itself, and typically moves a centre by 0.1 eV, or by 0.3 for an early metal's d and 0.7 for a metal's p."}, "notes": ["Our DFT code projects the states on free atoms' orbitals, made orthogonal by Löwdin's method, and our own script averages over energy, so counts and shares are approximate.", "A shell's centre is the mean energy of the middle 80% of its filled states, over all its element's atoms, and its marks are the means around their 10% and 90% points. Its count includes its share of the bonds, so a formally empty shell has one too.", "Energies are from the valence-band top, and states are counted down to −12 eV, or −17 for Ce 5d and Br 4p. A shell may have gaps between its marks, so its centre is a mean and needn't be a level. Weight in a distant band can pull a mark far out, and the centre too.", "The shares of the highest filled and the lowest empty state are means over any states that are degenerate with them. Those within 0.3 eV can differ, since a flatter band nearby can outweigh that state.", "The rest of the states lies in shells that aren't named, such as most elements' outer s, or in no orbital, as between the atoms. Most metals' empty p shells aren't projected on, so their neighbours' counts and shares take in part of that weight.", "The empty d shell of Ca is projected on for the shares, and not for the counts.", "The d shells of Ca and Ce are wide enough to take in part of the neighbours' states, so their weight in the filled states can be too high.", "These states are calculated without spin–orbit coupling, which would split Br 4p and Ce 4f.", "The remaining notes are on the crystal's structure and ground state.", "r²SCAN leaves the 4f electron of trivalent Ce at the Fermi level, which can make an insulator a metal. A partly filled 4f shell has several states in r²SCAN, and a calculation can end in one that is up to 0.1 eV per atom above the lowest."], "caution": "The crystal's structure or ground state is in some doubt; see the notes after the results.", "values": {"filled_shells": {"Ce 5d": {"electrons_per_atom": 2.0, "centre_eV": null, "lower_mark_eV": null, "upper_mark_eV": -1.7}, "Ce 4f": {"electrons_per_atom": 1.0, "centre_eV": -1.38, "lower_mark_eV": -1.9, "upper_mark_eV": -0.6}, "Br 4p": {"electrons_per_atom": 5.5, "centre_eV": -1.54, "lower_mark_eV": -2.7, "upper_mark_eV": -0.4}}, "shares_within_0.3_eV_of_the_valence_band_top_percent": {"Br 4p": 96, "Ca 3d": 1, "Ce 4f": 1, "the rest": 1}, "shares_within_0.3_eV_of_the_conduction_band_bottom_percent": {"Ce 4f": 96, "Br 4p": 4}, "shares_of_the_highest_filled_state_percent": {"Br 4p": 97, "Ce 4f": 2, "the rest": 1}, "shares_of_the_lowest_empty_state_percent": {"Ce 4f": 100}}, "structure": {"cell": {"a": 6.508, "b": 8.595, "c": 6.918, "beta": 92.42}, "sites": [["Na", "2i", 0, 0.2368, 0], ["Ca", "1g", 0.5, 0, 0.5], ["Ce", "1h", 0.5, 0.5, 0.5], ["Br", "2m", 0.2473, 0, 0.1668], ["Br", "2n", 0.2498, 0.5, 0.1661], ["Br", "4o", 0.2606, 0.2624, 0.6518]], "relaxed_in": "r²SCAN+rVV10", "starting_structure": "a calculated one from the Alexandria database"}, "ground_state": {"method": "r²SCAN+rVV10", "program": "our DFT code", "energy_above_hull_meV_per_atom": 38, "magnetic_order": "none"}, "notes_on_the_results": {"notes": ["Part of Ce 5d lies far down, among the s bands, which pull its lower mark down to −14.0 eV, and can pull its centre too, which comes out at −3.68 eV, so neither is given as a value.", "The remaining notes are on the crystal's structure and ground state.", "At its size, the gap in r²SCAN+rVV10 is typically 20 to 40% too narrow, by our tests, and can be under half the real one.", "Its Ce comes out tetravalent, with no moment, which is doubtful in a compound without N, O, F or Cl: in our tests Ce was trivalent in all 30 such compounds that had a gap and a measured structure, though most of their formulas ask for that. So the real crystal, if it exists, may have moments on Ce, and then a narrower gap or none, whatever the method's usual error."]}, "run_times": {"this_property": ["Our DFT code, r²SCAN+rVV10 single point with density of states, 2 runs (12 atoms, 100 k-points, 504-point k-mesh for the density of states): 56 to 75 s each on 16 vCPUs (Intel Xeon).", "Of these, the runs added for the analysis of the shells (methods run: r²SCAN+rVV10) used 15 vCPU-minutes.", "Of these, the runs added for the analysis of the band edges (methods run: r²SCAN+rVV10) used 20 vCPU-minutes.", "A calculation may also rest on runs that weren't added for it."]}}